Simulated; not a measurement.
{"formula": "K4NaCuAs2", "space_group": "P6_3/mmc", "property": "spin–orbit splittings at the band edges", "method": {"name": "r²SCAN with spin–orbit coupling", "program": "dft", "known_error": "In our tests on 11 semiconductors with no atom heavier than tellurium, r²SCAN's split-off energies were typically 5% under the measured ones (in Carrier and Wei, arXiv:cond-mat/0403409), while its gaps are usually too narrow, and its spin splittings have had only one test against measurement (Sakano et al., arXiv:1205.3005)."}, "notes": ["The bands, and so the gap, were made self-consistent with spin–orbit coupling, with no atom moved.", "The crystal has an inversion, which with time reversal keeps every level twofold, so no band's spins are split."], "caution": "The crystal's structure or ground state is in some doubt; see the notes after the results.", "structure": {"cell": {"a": 5.584, "c": 18.581}, "sites": [["K", "4e", 0, 0, 0.1528], ["K", "4f", "1/3", "2/3", 0.0518], ["Na", "2c", "1/3", "2/3", 0.25], ["Cu", "2d", "1/3", "2/3", 0.75], ["As", "4f", "1/3", "2/3", 0.627]], "relaxed_in": "r²SCAN+rVV10", "starting_structure": "a calculated one, made by putting other elements into a structure from the Materials Project or the Crystallography Open Database and relaxing it with the learned potential PET-OMat"}, "values": {"r²SCAN_gap_without_the_coupling_eV": 0.61, "r²SCAN_gap_with_the_coupling_eV": 0.61, "valence_top_at": "M", "conduction_bottom_at": "Γ", "valence_spin_splitting_meV": 0, "valence_spin_splitting_coefficient_α_eV_Å": 0, "conduction_spin_splitting_meV": 0, "conduction_spin_splitting_coefficient_α_eV_Å": 0}, "ground_state": {"method": "r²SCAN+rVV10", "program": "dft", "energy_above_hull_meV_per_atom": 63, "magnetic_order": "none"}, "notes_on_the_results": {"notes": ["Without the coupling, neither edge is a threefold level that lies clear of the other bands, so no split-off energy is given.", "The remaining notes are on the crystal's structure and ground state.", "At its size, the gap in r²SCAN+rVV10 is typically 20 to 40% too narrow, by our tests, and can be under half the real one."]}, "run_times": {"this_property": ["r²SCAN single point, 2 runs (16 atoms): 10 s (32 k-points) and 21 s (98 k-points) on 4 vCPUs.", "r²SCAN single point with band energies (16 atoms, 72 k-points, bands at 47 k-points): 22 s on 16 vCPUs (Intel Xeon).", "r²SCAN single point with band energies (16 atoms, 72 k-points, bands at 8 k-points): 19 s on 4 vCPUs (Intel Xeon).", "r²SCAN+SOC single point with band energies (16 atoms, 50 k-points, with a search for the band edges over many further k-points): 20 s on 16 vCPUs (Intel Xeon).", "Together these used 15 vCPU-minutes."]}}